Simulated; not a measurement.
{"formula": "Ba2BiCoO6", "space_group": "I4/mmm", "property": "a calculation that gave no result", "of": {"calculation": "a core-hole calculation", "settings": {"element": "Co", "functional": "hse06"}}, "method": {"name": "a core-hole calculation in HSE06, for the crystal as relaxed in r²SCAN+U (U = 2.3 eV on Co)", "program": "dft"}, "notes": ["The remaining notes are on the crystal's structure and ground state.", "In our tests on oxides, the gap in r²SCAN with a U missed measured ones by 0.5 eV on average, and was about as often too wide as too narrow.", "r²SCAN+U can choose the wrong magnetic order, or give one to a crystal that really has none."], "caution": "The crystal's structure or ground state is in some doubt; see the notes after the results.", "structure": {"cell": {"a": 5.92, "c": 8.066}, "sites": [["Ba", "4d", 0, 0.5, 0.25], ["Bi", "2a", 0, 0, 0], ["Co", "2b", 0, 0, 0.5], ["O", "4e", 0, 0, 0.2686], ["O", "8h", 0.249, 0.249, 0]], "relaxed_in": "r²SCAN+U (U = 2.3 eV on Co)", "starting_structure": "a calculated one from the Alexandria database"}, "ground_state": {"method": "r²SCAN+U", "program": "dft", "energy_above_hull_meV_per_atom": 15, "magnetic_order": "antiferromagnetic", "kind_of_order_is_decided_in_this_method": false}, "notes_on_the_results": {"notes": ["The DFT code gave no binding energy, since with the hole the supercell's moments or occupations changed by more than it allows for a hole.", "The remaining notes are on the crystal's structure and ground state.", "The crystal's relaxation began in space group I4/m with 10 atoms in the primitive cell, and ended within 0.03 Å of the higher symmetry of space group I4/mmm.", "In its magnetic order, a distortion strains the crystal by up to 0.2%, which is averaged out in the structure that is given."]}, "run_times": {"this_calculation": ["HSE06 single point (20 atoms, 30 k-points, spin-polarised): 13 min on 16 vCPUs (Intel Xeon).", "PBEsol+U DFPT permittivity and Born charges with their ground state (20 atoms, 108 k-points, further k-points of its own for the field's response, spin-polarised): 6.0 min on 16 vCPUs (Intel Xeon).", "pydefect, image-charge correction: 2 s on 4 vCPUs (AMD EPYC).", "HSE06 ΔSCF core-level binding energy from a ground state and a core-hole run, with its final state rejected (60 atoms, 10 k-points, spin-polarised): 1.9 h on 32 vCPUs (Intel Xeon).", "Together these used 65 vCPU-hours."]}}